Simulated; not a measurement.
{"formula": "Cu3Au", "space_group": "Pm-3m", "property": "the elastic constants, and the bulk, shear and Young's moduli", "method": {"name": "small strains, starting from the crystal as relaxed in r²SCAN+D4", "program": "our DFT code", "run_in": "r²SCAN+D4", "as_run": ["Our DFT code strained the relaxed crystal, in r²SCAN+D4."], "in_general": "The cell is strained slightly along each independent direction, its atoms are relaxed, and the elastic constants are read from the stresses, in the ground state's own method and magnetic order. The moduli are Hill's means for a dense polycrystal at 0 K. They say how a perfect crystal gives at first, and nothing of when it yields or breaks. Our DFT code, VASP or ABINIT gives the forces and stresses, and our own scripts fit the constants to them. Outside our DFT code they also relax the atoms, and they correct VASP's stress for its cutoff."}, "notes": ["Our DFT code strained the relaxed crystal, in r²SCAN+D4."], "structure": {"cell": {"a": 3.719}, "sites": [["Cu", "3c", 0, 0.5, 0.5], ["Au", "1a", 0, 0, 0]], "relaxed_in": "r²SCAN+D4", "starting_structure": "a measured one from the Crystallography Open Database"}, "values": {"bulk_modulus_in_GPa": 168, "shear_modulus_in_GPa": 54, "Young's_modulus_in_GPa": 147}, "notes_on_the_results": {"notes": ["Elastic constants in GPa (atoms relaxed under strains of about 2%): C₁₁ = 210, C₁₂ = 148, C₄₄ = 78.7.", "A polycrystal, by Hill's mean: bulk modulus 168 GPa, shear modulus 54.5 GPa, Young's modulus 147 GPa, Poisson's ratio 0.35.", "A scan of these strained cells with the program dftd4 found no sharp step in D4."]}, "run_times": {"this_calculation": ["Our DFT code, r²SCAN+D4 relaxation in a fixed cell for the elastic constants, 3 runs (4 atoms, 20×20×20 k-mesh, 1 step): 5 to 34 s each on 16 vCPUs (AMD EPYC), summing to 72 s.", "dftd4, D4 dispersion coefficients under strain (4 atoms): 1 s on 4 vCPUs (Intel Xeon).", "Together these used 19 vCPU-minutes."]}}